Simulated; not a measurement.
{"formula": "K2Hg3IrO6", "space_group": "C2/m", "property": "magnetic ground state among collinear orders", "method": {"name": "r²SCAN", "program": "The DFT code, and the DFT code for spin–orbit coupling, in r²SCAN's locally collinear form", "known_error": "On oxides and halides that come out as metals without a U in our tests, it told rightly whether a magnet has a net moment or is an antiferromagnet in 25 of 44, and gave moments to 32 of 38 that have no magnetic order. Its competing phases and elements may have used any of our builds. Put on one zero, their energies agreed within 0.13 meV per atom in nine of ten, but about one magnetic run in fifty ended in another state."}, "notes": ["The moments are spins alone, and a site's is that within a sphere whose radius is about 0.4 of its atom's shortest bond. That holds only a third to three quarters of a 4d or 5d ion's spin.", "A label such as O1 counts that element's sites, in the structure's order.", "The values with spin–orbit coupling rest on a further run, with no atom moved and the spins started along c. All the others leave it out.", "The ground state's two gaps alone don't show whether spin–orbit coupling has inverted the bands.", "Without a U, r²SCAN can turn an insulating oxide or halide with moments into a metal.", "The magnetic orders were compared without spin–orbit coupling, which is strong on Ir, and can change which is lowest.", "r²SCAN can give a metal moments that are too large, or that the real one lacks, and can choose the wrong order."], "caution": "Some of these results are doubtful; see the notes after them.", "structure": {"cell": {"a": 6.017, "b": 11.289, "c": 5.867, "beta": 108.61}, "sites": [["K", "4g", 0, 0.176, 0], ["Hg", "2c", 0, 0, 0.5], ["Hg", "4h", 0, 0.3586, 0.5], ["Ir", "2b", 0, 0.5, 0], ["O", "4i", 0.2838, 0, 0.1817], ["O", "8j", 0.1892, 0.3805, 0.2348]], "relaxed_in": "r²SCAN", "starting_structure": "a calculated one from the Alexandria database"}, "values": {"magnetic_order": "antiferromagnetic", "kind_of_order_is_decided_in_this_method": null, "net_moment_μB_per_formula_unit": 0.0, "site_moments_μB": {"Ir": [0.46, -0.46], "O1": [0.18, -0.18]}, "with_spin_orbit": {"sizes_of_spin_moments_μB": {"Ir": 0.44, "O": {"from": 0.0, "to": 0.17}}}, "without_it_on_the_same_k_points": {"sizes_of_spin_moments_μB": {"Ir": 0.47, "O": {"from": 0.0, "to": 0.18}}}, "list_of_orders": [{"order": "the ground state's order (spins opposed in all of the Ir–Ir pairs at 6.02 Å and half at 6.40 Å)", "energy_meV_per_magnetic_atom": -3.1}, {"order": "spins opposed in none of the Ir–Ir pairs at 6.02 Å and all at 6.40 Å", "energy_meV_per_magnetic_atom": -0.4}, {"order": "parallel spins", "energy_meV_per_magnetic_atom": 0}, {"order": "no moments", "energy_meV_per_magnetic_atom": 57}]}, "ground_state": {"method": "r²SCAN", "program": "The DFT code, and the DFT code for spin–orbit coupling, in r²SCAN's locally collinear form", "energy_above_hull_meV_per_atom": 71}, "notes_on_the_results": {"notes": ["By their coarse meshes of k-points, the list's energies can be several meV off.", "Spins are parallel out to 5.87 Å, and opposed in all of the Ir–Ir pairs at 6.02 Å and in half at 6.40 Å. The spins form alternating (110) layers, 5.1 Å apart.", "This is the lowest state found from seven collinear starts. The list's distances and energies, per Ir, are from rougher runs with fewer k-points, on the structure relaxed from parallel spins. With the full k-points, and relaxed only where that promised a gain, this state lies 3.0 meV per Ir below parallel spins. Relaxing this order promised next to no gain, so its structure is the one to which the parallel start relaxed.", "The run with the coupling has a gap of 0.11 eV, and the ground state has none without it, where one under 0.05 eV counts as none. The spins' common axis was held where it started, and another may be lower in energy.", "With spin–orbit coupling, Ir's spin density can point many ways within each atom, and r²SCAN has no unique form for that. The run with it takes the locally collinear form, which follows the spin's direction at each point. The gap and Ir's spin can depend strongly on that choice, and on the code. The projected form, which is the DFT code's default and takes only the spin along one axis, tends to give narrower gaps, and the multicollinear form wider ones. None is known to be the most accurate.", "The integral of the spin density's size, whatever its direction, is 1.18 μB per formula unit with the coupling and 1.25 without it."]}}